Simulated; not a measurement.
{"formula": "Rb2NaNiF6", "space_group": "I4/mmm", "property": "lattice thermal conductivity", "of": {"temperature_K": 300}, "method": {"name": "harmonic phonons by finite displacements in r²SCAN+U", "program": "Our DFT code for the forces and phonopy 4.13 for the interpolation, with our own scripts for the force constants and sums", "known_error": "In our tests of r²SCAN, 11 of 136 crystals with a measured structure had an imaginary mode, and in 7 crystals whose lowest mode was at 20i to 73i cm⁻¹, VASP's lay within 9 cm⁻¹ of it."}, "notes": ["Wavevectors q are in the reciprocal axes of the conventional cell.", "The remaining notes are on the crystal's structure and ground state.", "In our tests on five chlorides and bromides, the gap in r²SCAN with a U was up to 1.5 eV too narrow. We have tested no fluoride, whose gap may be several eV too narrow.", "r²SCAN+U can choose the wrong magnetic order, or give one to a crystal that really has none.", "With a U, an order of the d orbitals can distort a crystal far more than it really does."], "caution": "Some of these results are doubtful; see the notes after them.", "structure": {"cell": {"a": 5.941, "c": 8.189}, "sites": [["Rb", "4d", 0, 0.5, 0.25], ["Na", "2a", 0, 0, 0], ["Ni", "2b", 0, 0, 0.5], ["F", "4e", 0, 0, 0.2813], ["F", "8h", 0.2702, 0.2702, 0]], "relaxed_in": "r²SCAN+U (U = 2.4 eV on Ni)", "starting_structure": "a calculated one from the Materials Project"}, "values": {"conductivity_W_per_m_K": null}, "ground_state": {"method": "r²SCAN+U", "program": "our DFT code", "energy_above_hull_meV_per_atom": 0, "magnetic_order": "ferromagnetic", "kind_of_order_is_decided_in_this_method": false}, "notes_on_the_results": {"notes": ["No conductivity was calculated, since the Boltzmann equation needs every phonon to be real.", "There are imaginary modes at 2 of the 4 wavevectors that were calculated. The lowest calculated mode is 71i cm⁻¹ at the zone-boundary point q = (0, 0, 1). It has 100% of its kinetic energy on F, and moves the atoms mostly perpendicular to c. F moves furthest. So the crystal would distort at 0 K, unless zero-point motion prevents it. Heat can make such a structure stable, which harmonic phonons can't show.", "Its d or f orbitals are ordered, and how its modes split depends on which of their states the search found.", "The remaining notes are on the crystal's structure and ground state.", "The crystal's relaxation began in space group Fm-3m with 10 atoms in the primitive cell, and didn't keep that symmetry.", "The magnetic order is undecided, since the lowest states are too close to rank with confidence.", "The gap depends on the order: in r²SCAN+U and on the same k-points, another state, with opposed spins and no net moment, has a gap that is 0.23 eV wider."]}, "run_times": {"this_property": ["Our DFT code, r²SCAN+U single point (10 atoms, 8×8×8 k-mesh, spin-polarised): 27 s on 4 vCPUs (AMD EPYC).", "Our DFT code, r²SCAN+U single point, 30 runs (spin-polarised): from 46 s (10 atoms, 8×8×8 k-mesh) to 2.7 min (20 atoms, 256 k-points) on 16 vCPUs, summing to 46 min.", "Our DFT code, PBEsol+U single point, 5 runs (10 atoms, spin-polarised): from 7 s (75 k-points) to 16 s (7×7×7 k-mesh) on 4 vCPUs (AMD EPYC), summing to 44 s.", "Our DFT code, PBEsol+U search for the lowest filling of the orbitals, 2 runs (10 atoms, 16 k-points, spin-polarised, light settings): 3 to 12 s each on 4 vCPUs (AMD EPYC).", "Our DFT code, PBEsol+U relaxation (10 atoms, 75 k-points, spin-polarised, 7 steps): 16 s on 4 vCPUs (AMD EPYC).", "Our DFT code, PBEsol+U single point with band energies (10 atoms, 7×7×7 k-mesh, bands at 96 k-points, spin-polarised): 10 s on 16 vCPUs (AMD EPYC).", "Our DFT code, PBEsol+U single point with band energies, 2 runs (10 atoms, 7×7×7 k-mesh, spin-polarised): 13 s (bands at 11 k-points) and 15 s (bands at 16 k-points) on 4 vCPUs (AMD EPYC).", "Our DFT code, PBEsol+U DFPT permittivity and Born charges with their ground state (10 atoms, 144 k-points, further k-points of its own for the field's response, spin-polarised): 19 s on 16 vCPUs (AMD EPYC).", "phonopy, phonon spectrum and thermal properties from given force constants (10 atoms): 2 s on 4 vCPUs (AMD EPYC).", "phonopy, phonon density of states from given force constants (10 atoms): 2 s on 4 vCPUs (AMD EPYC).", "Together these used 13 vCPU-hours."]}}